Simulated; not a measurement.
{"formula": "Mg6Ir2Zn", "space_group": "P4_2/mnm", "property": "optical response and colour of a metal", "method": {"name": "r²SCAN", "program": "dft", "known_error": "In our tests on 21 metals, its reflectance near 633 nm missed the measured one by 4 percentage points in the median, but by 19 to 28 in copper, TiN and AuAl₂, and in an earlier test by 38 in VN."}, "notes": ["The spectrum is that of independent particles, without local fields or spin–orbit coupling. The free electrons' damping isn't calculated, but taken as 0.1 eV. The transitions between bands are smeared by 0.1 eV, and their lifetimes, which would smooth peaks and dips, are left out.", "A reflectance is a flat surface's at normal incidence, and the colour is that of its mirror reflection in daylight. They and ε are means over polarisations. The film is free-standing and has that mean ε, and the sunlight is AM1.5G. The sphere is far smaller than the wavelength, and a value for a range is a mean over photon energy. The dip is the lowest clear local minimum from 390 to 750 nm, and its place is only rough.", "The lowest plasmon is taken as the first energy at which ε₁ rises through zero with an ε₂ under 2, or under 5 if that zero is sharp. The strongest peak of energy loss can lie far higher. Over 8 eV ε₁ often grazes zero, so the plasmon can be many eV wide, and another zero could have counted. Its energy hasn't been tested against measurement."], "values": {"unscreened_plasma_energy_of_free_electrons_eV": 3.87, "least_unscreened_plasma_energy_over_polarisations_eV": 3.4, "polarisation_of_plasmon_and_onset": "along c", "lowest_plasmon_eV": 14.77, "interband_onset_eV": null, "reflectance_percent": {"450 nm": 53, "550 nm": 53, "633 nm": 57, "650 nm": 58}, "permittivity_at_633_nm": {"ε1": -5.3, "ε2": 15}, "dip_in_reflectance": {"wavelength_nm": 410, "reflectance_percent": 50}, "interband_ε2": {"0.5 eV": 81, "0.75 eV": 80, "1 eV": 49, "1.25 eV": 29, "1.5 eV": 23, "2 eV": 15, "3 eV": 13, "5 eV": 5.1}, "plasmonic_quality_−ε1/ε2_at_633_nm": 0.35, "colour_CIELAB": {"L*": 78, "a*": 3, "b*": 2, "C*": 3}, "sunlight_absorbed_by_an_opaque_piece_percent": 36, "daylight_through_a_10_nm_film_percent": 29, "width_of_hyperbolic_range_eV": 0.0, "absorption_of_a_small_sphere_in_water_um2_per_um3": {"400 to 700 nm": 18, "700 to 1350 nm": 4.8}, "mean_interband_ε2_from_800_to_2500_nm": 51}, "structure": {"cell": {"a": 8.445, "c": 4.245}, "sites": [["Mg", "4f", 0.3529, 0.3529, 0], ["Mg", "8i", 0.016, 0.3155, 0], ["Ir", "4g", 0.3189, 0.6811, 0], ["Zn", "2a", 0, 0, 0]], "relaxed_in": "r²SCAN", "starting_structure": "a calculated one from the Alexandria database"}, "ground_state": {"method": "r²SCAN", "program": "dft", "energy_above_hull_meV_per_atom": 80, "magnetic_order": "none"}, "notes_on_the_results": {"notes": ["The free electrons' plasma energy is 3.87 eV (3.4 across c and 4.7 along c). The plasmon is given for light polarised along c, where the crystal conducts best. That polarisation's ε₁ first rises through zero at 2.26 eV, but with an ε₂ of 14 that is too damped to count as a plasmon. The lowest zero that is sharp, or has little loss, is the plasmon at 14.77 eV.", "For light polarised along c, the ε₂ of the transitions between bands is already over 1 at 0.3 eV, the lowest energy that is looked at, so no onset is given. A clear window, in which it stays under 1 just above the plasmon, is looked for only where the plasmon lies under 5 eV.", "At 633 nm, depending on the polarisation, it reflects 60% across c and 52% along c, a contrast of 8 points.", "The absorption of a small sphere of it in water has no strong, clear peak between 0.5 and 5 eV, but rises to 103 μm² per μm³ by 5 eV. The sphere's plasmon needs ε₁ near −3.5 and a small ε₂.", "From 2.26 eV to 2.52 eV, ε₁ is negative for one polarisation and positive for another, and that is the widest of several such stretches. But to count as hyperbolic it has to be larger in size than ε₂ in both, and no such range is 0.05 eV wide. Within that stretch it comes nearest at 2.36 eV, where ε is −3.8 + 13i across c and 1.2 + 15i along c."]}, "run_times": {"this_property": ["r²SCAN single point with independent-particle optics (18 atoms, 192 k-points, 96-point k-mesh for the optics, 218 bands, k·p interpolation between the k-points): 2.5 min on 4 vCPUs (Intel Xeon)."]}}